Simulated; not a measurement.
{"formula": "ZnPt2RhO6", "space_group": "Cmmm", "property": "lattice thermal conductivity", "of": {"temperature_K": 300}, "method": {"name": "harmonic phonons by finite displacements in r²SCAN", "program": "Our DFT code for the forces and phonopy 4.13 for the interpolation, with our own scripts for the force constants and sums", "known_error": "In our tests of r²SCAN, 11 of 136 crystals with a measured structure had an imaginary mode, and in 7 crystals whose lowest mode was at 20i to 73i cm⁻¹, VASP's lay within 9 cm⁻¹ of it."}, "notes": ["The electrons are smeared by 0.15 eV, which weakens any anomaly that comes from the Fermi surface.", "The k-points can move a metal's low modes far: in our tests a denser mesh raised one by half in one metal, and made a large imaginary one real in another.", "The spectrum is that of this magnetic state, and weak moments that the real metal lacks could hide an instability.", "Wavevectors q are in the reciprocal axes of the conventional cell.", "The values leave out spin–orbit coupling.", "The remaining notes are on the crystal's structure and ground state.", "Without a U, r²SCAN can turn an insulating oxide or halide with moments into a metal.", "r²SCAN can give a metal moments that are too large, or that the real one lacks, and can choose the wrong order."], "caution": "Some of these results are doubtful; see the notes after them.", "values": {"conductivity_W_per_m_K": null}, "structure": {"cell": {"a": 7.1, "b": 10.022, "c": 3.121}, "sites": [["Zn", "2a", 0, 0, 0], ["Pt", "4f", 0.25, 0.25, 0.5], ["Rh", "2b", 0.5, 0, 0], ["O", "4j", 0, 0.1487, 0.5], ["O", "8p", 0.2067, 0.3719, 0]], "relaxed_in": "r²SCAN", "starting_structure": "a calculated one from the Open Quantum Materials Database"}, "ground_state": {"method": "r²SCAN", "program": "our DFT code", "energy_above_hull_meV_per_atom": 69, "magnetic_order": "ferromagnetic", "kind_of_order_is_decided_in_this_method": false}, "notes_on_the_results": {"notes": ["No conductivity was calculated, since the Boltzmann equation needs every phonon to be real.", "The imaginary modes weren't calculated again with more k-points, although too few can make one where the bands are steep.", "There are imaginary modes at 3 of the 9 wavevectors that were calculated. The lowest calculated mode is 152i cm⁻¹ at q = (1/2, 1/2, 1/4). It has 49% of its kinetic energy on Zn, 28% on O and 13% on Rh. Zn moves furthest. So in r²SCAN the crystal would distort at 0 K, but that functional can invent such a mode in a magnetic metal. In our test it gave a stable ferromagnet (hcp Co) a mode of about 250i cm⁻¹ in two codes, where PBEsol has a real one at 266 cm⁻¹.", "The remaining notes are on the crystal's structure and ground state.", "The magnetic order is undecided, since the lowest states are too close to rank with confidence."]}, "run_times": {"this_property": ["Our DFT code, r²SCAN single point, 67 runs (spin-polarised): from 15 s (10 atoms, 576 k-points) to 5.8 min (40 atoms, 144 k-points) on 16 vCPUs, summing to 1.8 h.", "phonopy, phonon spectrum and thermal properties from given force constants (10 atoms): 2 s on 4 vCPUs (Intel Xeon).", "phonopy, phonon density of states from given force constants (10 atoms): 1 s on 4 vCPUs (Intel Xeon).", "Together these used 28 vCPU-hours."]}}